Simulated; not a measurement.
{"formula": "K8Bi2Po", "space_group": "Immm", "property": "orbital make-up of the electronic states", "method": {"name": "r²SCAN+rVV10, with Löwdin's projections of the states", "program": "our DFT code", "known_error": "In our tests on 61 crystals, our DFT code and VASP agreed within 0.05 eV on a centre and 1 point on a share nine times in ten, but another choice of orbitals often changes a share by 10 to 60% of itself, and typically moves a centre by 0.1 eV, or by 0.3 for an early metal's d and 0.7 for a metal's p."}, "notes": ["Our DFT code projects the states on free atoms' orbitals, made orthogonal by Löwdin's method, and our own script averages over energy, so counts and shares are approximate.", "A shell's centre is the mean energy of the middle 80% of its filled states, over all its element's atoms, and its marks are the means around their 10% and 90% points. Its count includes its share of the bonds, so a formally empty shell has one too.", "Energies are from the valence-band top, and states are counted down to −17 eV. A shell may have gaps between its marks, so its centre is a mean and needn't be a level. Weight in a distant band can pull a mark far out, and the centre too.", "The shares of the highest filled and the lowest empty state are means over any states that are degenerate with them. Those within 0.3 eV can differ, since a flatter band nearby can outweigh that state.", "These states are calculated without spin–orbit coupling, which would split Bi 6p and Po 6p, and could mix or swap the make-up of the band edges.", "The remaining notes are on the crystal's structure and ground state.", "Nearly all the compounds of Po from which the hull is built are copies of like elements' compounds, so a missing competing phase is likelier than usual.", "The ground state's two gaps alone don't show whether spin–orbit coupling has inverted the bands.", "Without spin–orbit coupling, the gap in r²SCAN+rVV10 of a compound of Pb, Bi or Po can be far wider than the real one, as it is in PbTe and Bi₂Te₃.", "With spin–orbit coupling a gap in r²SCAN+rVV10 is usually too narrow, unless the bands are inverted, so it needn't be nearer the real one than the gap without."], "caution": "Some of these results are doubtful; see the notes after them.", "structure": {"cell": {"a": 5.966, "b": 8.494, "c": 17.935}, "sites": [["K", "4g", 0, 0.2819, 0], ["K", "4i", 0, 0, 0.1791], ["K", "8l", 0, 0.2332, 0.3456], ["Bi", "4j", 0.5, 0, 0.3199], ["Po", "2b", 0, 0.5, 0.5]], "relaxed_in": "r²SCAN+rVV10", "starting_structure": "a guess, made by putting other elements into another crystal's structure, with its cell estimated from like compounds, by learned potentials and a fit to DFT's volumes"}, "values": {"filled_shells": {"K 3p": {"electrons_per_atom": 6.0, "centre_eV": -15.03, "lower_mark_eV": -15.6, "upper_mark_eV": -14.7}, "Bi 6s": {"electrons_per_atom": 1.8, "centre_eV": -9.01, "lower_mark_eV": -9.1, "upper_mark_eV": -9.0}, "Bi 6p": {"electrons_per_atom": 4.8, "centre_eV": -0.41, "lower_mark_eV": -0.9, "upper_mark_eV": -0.1}, "Po 6p": {"electrons_per_atom": 5.3, "centre_eV": -1.96, "lower_mark_eV": -2.2, "upper_mark_eV": -1.4}}, "shares_within_0.3_eV_of_the_valence_band_top_percent": {"Bi 6p": 89, "Po 6p": 1, "the rest": 10}, "shares_within_0.3_eV_of_the_conduction_band_bottom_percent": {"Bi 6p": 13, "Bi 6s": 12, "Po 6p": 2, "the rest": 74}, "shares_of_the_highest_filled_state_percent": {"Bi 6p": 94, "the rest": 6}, "shares_of_the_lowest_empty_state_percent": {"Bi 6s": 14, "Bi 6p": 2, "the rest": 84}}, "ground_state": {"method": "r²SCAN+rVV10", "program": "our DFT code", "energy_above_hull_meV_per_atom": 2, "magnetic_order": "none"}, "notes_on_the_results": {"notes": ["The highest energy at which K 3p holds most of the states is −14.61 eV, and the next band begins 2.30 eV above that.", "The rest of the states lies in shells that aren't named, such as most elements' outer s, or in no orbital, as between the atoms. At the conduction-band bottom it is so large that the named shells are a poor description. Most metals' empty p shells aren't projected on, so their neighbours' counts and shares take in part of that weight."]}, "run_times": {"this_property": ["Our DFT code, r²SCAN+rVV10 single point with density of states (11 atoms, 5×5×5 k-mesh, 10×10×10 k-mesh for the density of states): 80 s on 16 vCPUs (Intel Xeon)."]}}